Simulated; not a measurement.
{"film": "amorphous In–Y oxide (In:Y = 5:1)", "defect": "an oxygen vacancy", "series": "Oxygen vacancies in amorphous In–Y oxide (In:Y = 5:1), from site to site", "method": "Plane-wave PAW DFT in our DFT code, at the one k-point (¼, ¼, ¼) and at the film's own fixed lattice. r²SCAN found the structures, with the middle of a smooth cutoff at 330 eV in the searches and then at 540 eV. HSE06, DD-PBE0 and HISS are single points at those structures, at 510 eV. DD-PBE0 has 1/ε∞ = 0.248 of exact exchange, by the film's calculated ε∞, and HISS is a double range-separated hybrid. An even number of electrons was relaxed without spin, and then tested for a lower magnetic state in r²SCAN, but in the hybrids only at saddles with a narrow gap. \"HSE06, relaxed\" is no single point, but has each structure converged again in HSE06. At each charge DFT relaxed starting structures about the site, and for a full shell that stayed there a learned potential proposed more. The lowest form at the site was taken, which needn't be the lowest in the cell. Where hops were searched, it then settled, step by step, into any lower minimum that it reaches with its electrons kept, either over less than 0.2 eV or, if that minimum is no hop away, by a way no higher than its lowest hop. Values are for the settled form unless they say otherwise. A vacancy lies at that O site of the perfect film which is left over when all O are matched to those by the least movement, so it can move while trapped electrons stay on some of the same metals. An ionised one often settles at another site, and its main level then includes that move. Annealing, which wasn't done, would let an ionised one find lower sites and the glass close up further about it, and so raise its levels. Where no other start held two electrons, some moved metals or an O by 1 to 3 Å to make room for them, and how fast such a form arises is unknown. A formation energy has the Fermi level at the conduction edge, counts O from ½O₂ and H from ½H₂ at rest, and has Kumagai and Oba's correction for a charge's images. A level (q/q′) is the Fermi level at which those charges tie. Levels are counted from the same method's conduction edge in the perfect cell, with its atoms at rest, so a negative one is in the gap and a positive one in the band. That edge is at Γ, from a 2×2×2 mesh. Electrons that spread over more than a quarter of the atoms are the band's, and give no value. Atoms' shares and charges, lengths and harmonic wavenumbers are r²SCAN's. A free energy adds the ideal gas and three modes for each atom that comes or goes, and no other change in the film's vibrations or edges. To see whether the glass itself had relaxed, each full shell's form was undone, with any missing O put back in the best of up to 25 holes. A form one hop away wasn't, and may include such a gain. It's the end of one of the lowest few hops, and others may end lower. A metal counts as bonded to O and to H within 2.65 and 2.45 Å for In and 2.95 and 2.7 Å for Y. A bond to O is broken or made if it passes that by 0.15 Å on both sides. Coordinates are in Å from the O, the vacant site, the H or the middle of two H.", "film's_making": "The film is modelled by 6 cubic and periodic cells of 150 atoms, with no surface and no hydrogen of their own. They're fully oxidised (In at +3, Y at +3), so no cation dopes them, and they have no carriers. A learned potential cooled each from a melt, at 30 K/ps from 1,900 to 700 K, at no pressure. Its cations began mixed at random, and cells so small can't show whether they would separate. 2 more of this film's cells were dropped for beginning to crystallise. r²SCAN relaxed the cells to zero pressure, though a cube keeps a shear stress, mostly of 1 to 2 GPa, and aged them: it put a vacancy (neutral, and +2) or a proton at each O, or a hydride beside each metal atom, relaxed, undid that and relaxed again, and kept forms that were over 0.04 eV lower with no O–O or metal–metal bond. A wider search can still find lower ones. A sputtered or ALD film isn't made so, and its structure may differ.", "known_errors": "A random sample of defects was repeated, across some tens of amorphous oxides of In or Sn with various other cations. At the same structures, 34 r²SCAN levels differed in VASP by 0.03 eV, and 70 formation energies by 0.05 (root mean squares; 2 and 4% of the gap). From each method's conduction edge, 136 levels lay on average 0.53 eV higher in r²SCAN than in the RPA with G₀W₀'s edge, and 0.38 higher in HSE06 (20 and 14% of G₀W₀'s gap). DD-PBE0's and HISS's differed from the RPA's by 2 and 4% of it (root mean squares), though their gaps are 19 and 23% wider. None of those was a one-electron level, or that of a hydroxyl's own search. The following tests are of the same methods in amorphous In–Ga–Zn oxides, and not in this film. At 34 sites r²SCAN's search was repeated with twice the effort and another seed. Of their 60 forms, 49 kept their energy within 0.05 eV. Seven came out lower, by up to 0.4 eV (about 30% of r²SCAN's gap), and four higher, by up to 0.75. Forms in five compositions were relaxed again in cells eight times as large, in r²SCAN at the lower cutoff and with no new search. Some bare vacancies then gave their electrons to the band, and fell by 0.4 to 1.5 eV (30% of r²SCAN's gap or more), so the small cell can hold forms that a film wouldn't. They were all three neutral ones whose filled level lay within 0.3 eV of the conduction edge, three of 13 from there to 0.7, and seven of nine at +1 within 0.6, but none of 13 deeper forms. With electrons kept at the defect, 39 levels moved by 0.05 eV (root mean square; 4% of that gap), and 81 formation energies by 0.06, but 20 others, in which more than five atoms move over 0.5 Å, by 0.18 (15%). Where the ionised vacancy barely stays at its site, how far it settles depends on the search. ", "lab_check": "Nothing that this method gives for defects in this film has been checked against measurements. Against six measured amorphous oxides with Sn or Mg, HSE06's gaps were on average 31% too narrow, and HISS's and DD-PBE0's 12 and 15% off (root mean squares). What follows is of the same method in oxides of In, Ga and Zn alone. We found no measured thermodynamic level or formation energy of this defect in an amorphous film, so those and their trends with composition are unchecked. In crystalline ZnO, each method makes the vacancy deep, with no stable +1 charge, as is observed. Its filled level's depth there was 32% (1.0 eV) less than its absorption peak's energy in HSE06, which misses our bar of 0.8 eV, and 9 to 11% less in DD-PBE0 and HISS. With no bar set, 53 neutral vacancies' filled levels in amorphous InGaZnO₄ were compared with the mean optical depths of states in two sorts of transistor, which were put down to vacancies only by comparison with DFT. On average HSE06's were 17 and 31% too shallow, DD-PBE0's 36 and 13% too deep, and HISS's within 15%. HSE06's gap of amorphous InGaZnO₄ is 21% under measured ones, and DD-PBE0's and HISS's are 8 to 9% over.", "cell": {"atoms": "In50 Y10 O90", "side_Å": 12.67, "film's_density_g/cm³": 6.63}, "site": "cell 3, site 62 (In2Y2), an O that was chosen at random, apart from its cell's others", "that_O_in_the_perfect_film": {"its_metals_(and_how_many_O_each_has)": "In at 2.16 Å (5 O), In at 2.18 Å (6 O), Y at 2.33 Å (7 O), Y at 2.38 Å (6 O)", "Bader_charge_e": -1.35, "electron's_potential_energy_over_the_mean_at_O_eV": 0.04, "atoms_within_3.5_Å_xyz": "O 0.00 0.00 0.00; In 0.88 -1.38 1.41; In -0.49 2.06 0.51; Y -1.58 -0.50 -1.63; Y 1.77 0.03 -1.60; O -1.80 1.72 -1.22; O 1.48 0.33 2.46; O -1.03 -2.67 -0.80; O 2.50 -1.62 -0.03; O 0.23 -1.14 -2.80; O 0.79 1.90 -2.31; O 1.47 2.97 0.34"}, "cell's_gap_eV": {"r²SCAN": 1.58, "HSE06": 2.48, "DD-PBE0": 3.16, "HISS": 3.34, "HSE06, relaxed": 2.54}, "calculated_static_permittivity_in_the_correction": 16.1, "charges": [{"charge": "+2", "starting_structures": "25, of which 6 went to another place or bonding", "has_settled_at_another_O_site": {"its_metals_(and_how_many_O_each_has)": "In at 2.17 Å (6 O), In at 2.21 Å (6 O), In at 2.21 Å (5 O), In at 2.43 Å (6 O)", "Bader_charge_e": -1.3, "electron's_potential_energy_over_the_mean_at_O_eV": 0.19}, "from_the_chosen_site_Å": 5.0, "film's_change": {"furthest_move": "O by 2.67 Å", "move_over_0.5_Å": "2 O", "bonds_broken": "4 In–O", "bonds_made": "3 In–O and 3 Y–O"}, "atoms_within_3.5_Å_xyz": "O -1.82 -0.47 0.18; In -0.86 0.23 2.04; In -1.57 1.40 -0.83; O 2.42 -0.33 -0.46; O -0.69 0.30 -2.48; O 1.04 1.61 1.74; In 0.10 -1.72 -1.99; In 1.98 1.74 -0.22; O 0.25 2.60 -1.05; In 1.97 -1.78 0.98; O 0.49 -1.36 2.43; O 0.60 -2.83 -0.29; O -1.80 2.13 1.16", "formation_energy_eV": {"r²SCAN": 2.42, "HSE06": 2.41, "DD-PBE0": 3.03, "HISS": 3.26, "HSE06, relaxed": 2.47}, "of_which_the_images'_correction_in_r²SCAN_eV": 0.34, "formation_energy_at_the_chosen_site,_before_it_settles_eV": {"r²SCAN": 3.15, "HSE06": 3.29, "DD-PBE0": 3.91, "HISS": 4.4, "HSE06, relaxed": 3.33}}, {"charge": "+1", "starting_structures": "3, of which 3 gave electrons to the conduction band", "no_form": "r²SCAN found none here, and the hybrids weren't tried."}, {"charge": "0", "starting_structures": "68, of which 42 gave electrons to the conduction band and 9 went to another place or bonding", "trapped_electrons": {"of_the_highest_filled_level": "In with 3 O has 35% (and gains 0.92 e)"}, "has_settled_at_another_O_site": {"its_metals_(and_how_many_O_each_has)": "In at 2.10 Å (5 O), In at 2.16 Å (5 O), In at 2.21 Å (6 O)", "Bader_charge_e": -1.3, "electron's_potential_energy_over_the_mean_at_O_eV": 0.43}, "from_the_chosen_site_Å": 2.89, "film's_change": {"furthest_move": "O by 2.06 Å", "move_over_0.5_Å": "7 O, 5 In and 1 Y", "bonds_broken": "7 In–O and 2 Y–O", "bonds_made": "12 In–O and 1 Y–O"}, "atoms_within_3.5_Å_xyz": "In -0.12 -1.44 -0.85; O 1.73 -0.42 -0.18; O -0.48 0.30 -1.93; O -1.11 -1.79 1.03; In 1.32 1.60 -1.17; O 1.17 2.16 0.89; In -0.82 -0.44 2.56; In 2.41 0.39 1.76; O 1.15 -1.11 2.68; O -1.78 2.80 -0.05; In -1.87 1.93 -2.02; O -1.04 1.62 2.77; O 1.15 -1.98 -2.64", "trapped_electrons'_Kohn–Sham_level_eV": {"r²SCAN": -0.48, "HSE06": -0.89, "DD-PBE0": -1.52, "HISS": -1.25, "HSE06, relaxed": -0.93}, "formation_energy_eV": {"r²SCAN": 3.7, "HSE06": 3.45, "DD-PBE0": 3.48, "HISS": 3.97, "HSE06, relaxed": 3.47}, "formation_energy_at_the_chosen_site,_before_it_settles_eV": {"r²SCAN": 4.56, "HSE06": 4.37, "DD-PBE0": 4.39, "HISS": 5.02, "HSE06, relaxed": 4.37}}], "level_(+2/0)_from_the_conduction_edge_eV": {"r²SCAN": 0.64, "HSE06": 0.52, "DD-PBE0": 0.23, "HISS": 0.36, "HSE06, relaxed": 0.5}, "stable_charge_at_the_conduction_edge,_before_any_hop": {"r²SCAN": "+2", "HSE06": "+2", "DD-PBE0": "+2", "HISS": "+2", "HSE06, relaxed": "+2"}, "those_methods_agree_on_it": true, "levels_with_every_charge_at_the_chosen_site_eV": {"(+2/0)": {"r²SCAN": 0.7, "HSE06": 0.54, "DD-PBE0": 0.24, "HISS": 0.31, "HSE06, relaxed": 0.52}}, "notes": ["At charge 0, the first starts gave no form, so further ones moved metals or an O by 1 to 3 Å, and how fast this one arises is unknown.", "At charge 0, a start in which the vacancy went to another site lay 1.0 eV lower in the search.", "At charge 0, the film doesn't go back once the defect is undone, but in r²SCAN stays 0.06 eV over where it began."], "note_on_the_runs": "A run of rough relaxations has up to four, with the time of all and the steps of the longest.", "run_times": ["rough r²SCAN relaxations of a search, in our DFT code, 52 runs (149 to 150 atoms): 74 to 2,733 s each on 4 vCPUs (AMD EPYC, Intel Xeon).", "relaxations with a learned potential, and not DFT, 2 runs (149 atoms): 6 to 7 s each on one shared H100.", "r²SCAN relaxation and single point, in our DFT code, 6 runs (149 to 150 atoms): 203 to 802 s each on 8 vCPUs (AMD EPYC, Intel Xeon).", "single points in HSE06, DD-PBE0, HISS, with the search for lower states, in our DFT code, 5 runs (149 to 150 atoms): 43 to 87 s each on one H100.", "HSE06 relaxation and single point, in our DFT code, 5 runs (149 to 150 atoms): 19 to 62 s each on one H100.", "the molecule O₂ in each method, in our DFT code (2 atoms): 44 s on one H200.", "r²SCAN force constants by finite differences, in our DFT code (150 atoms): 144 s on 8 vCPUs (AMD EPYC).", "single points in r²SCAN, HSE06, DD-PBE0, HISS, with the search for lower states, in our DFT code (150 atoms): 125 s on one H100.", "single points in HSE06, with the search for lower states, in our DFT code (150 atoms): 41 s on one H100."]}